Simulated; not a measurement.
{"formula": "RhSb3", "space_group": "Im-3", "property": "the elastic constants, and the bulk, shear and Young's moduli", "method": {"name": "small strains, starting from the crystal as relaxed in r²SCAN+D4", "program": "our DFT code", "run_in": "r²SCAN+D4", "as_run": ["Our DFT code strained the relaxed crystal, in r²SCAN+D4."], "in_general": "The cell is strained slightly along each independent direction, its atoms are relaxed, and the elastic constants are read from the stresses, in the ground state's own method and magnetic order. The moduli are Hill's means for a dense polycrystal at 0 K. They say how a perfect crystal gives at first, and nothing of when it yields or breaks. Our DFT code, VASP or ABINIT gives the forces and stresses, and our own scripts fit the constants to them. Outside our DFT code they also relax the atoms, and they correct VASP's stress for its cutoff."}, "notes": ["Our DFT code strained the relaxed crystal, in r²SCAN+D4."], "values": {"bulk_modulus_in_GPa": 101, "shear_modulus_in_GPa": 61, "Young's_modulus_in_GPa": 152}, "structure": {"cell": {"a": 9.276}, "sites": [["Rh", "8c", 0.25, 0.25, 0.25], ["Sb", "24g", 0, 0.1542, 0.3397]], "relaxed_in": "r²SCAN+D4", "starting_structure": "a measured one from the Crystallography Open Database"}, "notes_on_the_results": {"notes": ["Elastic constants in GPa (atoms relaxed under strains of about 2%): C₁₁ = 200, C₁₂ = 51.6, C₄₄ = 53.4.", "A polycrystal, by Hill's mean: bulk modulus 101 GPa, shear modulus 60.9 GPa, Young's modulus 152 GPa, Poisson's ratio 0.25.", "A scan of these strained cells with the program dftd4 found no sharp step in D4."]}, "run_times": {"this_calculation": ["Our DFT code, r²SCAN+D4 relaxation in a fixed cell for the elastic constants, 3 runs (16 atoms, 9×9×9 k-mesh): from 86 s (3 steps) to 3.8 min (5 steps) on 16 vCPUs, summing to 8.6 min.", "dftd4, D4 dispersion coefficients under strain (16 atoms): 1 s on 4 vCPUs (AMD EPYC).", "Together these used 2.3 vCPU-hours."]}}